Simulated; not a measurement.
{"formula": "Cr3Se2S2", "space_group": "C2/m", "property": "plasma frequency and Fermi velocity", "method": {"name": "r²SCAN", "program": "The DFT code and BoltzTraP2 26.3.1", "known_error": "In our tests on 28 metals, its plasma frequencies missed the measured ones by 13% in the median and were mostly too high, most of all in the magnets Fe and FeSn, at 1.7 and 2.6 times the measured."}, "notes": ["BoltzTraP2 interpolated the bands from 1334 irreducible k-points. The sums over the Fermi surface are at 300 K, without spin–orbit coupling. The plasma frequency is Drude's, unscreened. All electrons are taken to have one mean free path λ, which isn't calculated. Correlations that make electrons heavier are left out.", "These are the figures of the magnetic order that is given, and can change much with that order.", "The remaining notes are on the crystal's structure and ground state.", "Without a U, r²SCAN can turn an insulating sulfide or selenide with moments into a metal, as r²SCAN did GaV₄S₈ in our tests, though most such metals had no gap in HSE06 either.", "r²SCAN can give a metal moments that are too large, or that the real one lacks, and can choose the wrong order.", "r²SCAN's large moments on Cr made several metals' volumes over 5% too large in our tests."], "structure": {"cell": {"a": 12.873, "b": 3.54, "c": 6.263, "beta": 115.18}, "sites": [["Cr", "2a", 0, 0, 0], ["Cr", "4i", 0.2613, 0, 0.2671], ["Se", "4i", 0.1223, 0, 0.4565], ["S", "4i", 0.364, 0, 0.0121]], "relaxed_in": "r²SCAN", "starting_structure": "a calculated one from the Open Quantum Materials Database"}, "values": {"plasma_frequency_eV": 1.57, "rms_fermi_velocity_1e5_m_per_s": 3.02, "resistivity_times_mean_free_path_1e-16_ohm_m2": 67.0, "lowest_plasma_frequency_eV": 1.1, "highest_plasma_frequency_eV": 1.78, "resistivity_times_mean_free_path_along_best_axis_1e-16_ohm_m2": 54.1, "resistivity_times_mean_free_path_along_worst_axis_1e-16_ohm_m2": 120, "spin_polarisation_of_current_percent": 100}, "ground_state": {"method": "r²SCAN", "program": "dft", "energy_above_hull_meV_per_atom": 16, "magnetic_order": "ferromagnetic"}, "notes_on_the_results": {"notes": ["The plasma frequency is 1.78 eV along b, 1.73 at 3° from the normal to the bc plane and 1.10 at 3° from c, with a root mean square of 1.57.", "The resistivity times λ is 54.1 × 10⁻¹⁶ Ω m² along b, 55.6 at 3° from the normal to the bc plane and 120 at 3° from c, with a harmonic mean of 67.0.", "The mean plasma frequency is 1.57 eV for the majority spin and 0.00 eV for the minority spin, which add in squares. In these sums the two spins have 0.19 and 0.00 states per eV and atom. With one relaxation time, the current's spin polarisation is 100%, in favour of the majority spin.", "The remaining notes are on the crystal's structure and ground state.", "Another structure of this formula, one from Alexandria in space group C2/m too but with its atoms arranged differently, lies 16 meV per atom below the crystal."]}, "run_times": {"this_property": ["r²SCAN single point with band energies, 6 runs (7 atoms, 768 k-points, spin-polarised): from 16 s (bands at 176 k-points) to 43 s (bands at 320 k-points) on 16 vCPUs, summing to 2.4 min.", "BoltzTraP2, band interpolation and Boltzmann transport, 3 runs (7 atoms, 4 bands): from 3 s (176 irreducible k-points) to 8 s (1,334 irreducible k-points) on 4 vCPUs (AMD EPYC), summing to 14 s.", "Together these used 40 vCPU-minutes."]}}